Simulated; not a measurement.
{"conductor": "Al3Sc (L12)", "fault": "complex stacking fault on (1 1 1), with the vector 1/6[1 1 -2]", "series": ["Planar faults in Al3Sc (L12)"], "method_of_the_energies": "Plane-wave PAW DFT in our DFT code, at 0 K, without vibrations or spin–orbit coupling. The periodic cell has 72 atoms, and two faults about 21 Å apart, which an inversion makes alike. r²SCAN relaxed its atoms (to 0.015 eV/Å, on a coarser mesh, and without the program's test for saddles) and its third vector. The energies are single points on a mesh of 404 k-points in the whole zone, in 2 layers along the normal, with a Gaussian smearing of 0.15 eV extrapolated to none, and with the search for lower electronic states on. Those in PBEsol and RPBE are on r²SCAN's structures, scaled evenly to each method's own bulk volume. The plane waves fade out smoothly around 450 eV in r²SCAN, 450 eV in PBEsol and 450 eV in RPBE. The fault's energy is the excess over the perfect crystal, on the same k-points in the plane, so that much of their error cancels.", "method_of_the_resistance": "Landauer transmission at zero bias between two semi-infinite perfect crystals, from plane-wave PAW DFT in our DFT code, in r²SCAN, PBEsol and LAK (the meta-GGA of Lebeda, Aschebrock and Kümmel), all on one structure. The junction's potential comes from a slab of 88 atoms, with about 15 Å or more of each crystal, k-points that span 38 Å or more, a Gaussian smearing of 0.1 eV and no search for lower electronic states. The program then solved that slab again with Fermi–Dirac occupations at 300 K, on k-points that it chose for an error of 2% in the resistance (400 inequivalent ones in r²SCAN, where the table of runs counts the first run's). Each crystal's potential comes from a bulk run of its own. The plane waves fade out smoothly around 330 eV in r²SCAN, 300 eV in PBEsol and 570 eV in LAK. The conductance per area, G, is averaged over the electrons' energies at 300 K, with the atoms at rest, and is summed over 910 inequivalent k-points in r²SCAN, which the program refined. With G₁ and G₂ the perfect crystals' ballistic conductances, the specific resistance is 1/G − (1/G₁ + 1/G₂)/2, a formula that takes the arriving electrons' directions to be randomised. 1 fΩ m² is 10⁻¹⁵ Ω m². The junction is one fault of the periodic cell, cut midway to the next on each side, and not relaxed again.", "structure_found_by": "The crystal above a plane was moved by the vector. r²SCAN relaxed that from a shaken start, in its smallest repeat. So it's the sharp fault, with no search for a wider or rebuilt one.", "tests": "For four faults in Cu, Ru and NiAl, a cell about 1.5 times as long, on finer meshes, changed the energy by under 1% and the resistance by under 3%. On 15 ordered grain boundaries in 11 conductors, 25 Å of each crystal in the slab changed the resistance by at most 0.5%. As a second code, SIESTA with TBtrans repeated 21 of our smaller general boundaries and faults in PBEsol, on the same structures and by the same formula. Of those, 9 had guests, and all were drawn at random. Our DFT code's whole resistance differed from SIESTA's by a median 0.9%, and by at most 19%.", "lab_check": "We found no usable measurement of the resistance of a boundary or fault in such a compound. On elemental metals' clean boundaries this method missed its lab check, as in earlier studies, since real polycrystals resisted up to several times as much. These energies haven't been compared with measurements.", "geometry": {"r²SCAN_lattice_constants_A": [4.087, 4.087, 4.087], "further_slide_as_it_relaxed_A": 0.1}, "energy_J_m2": {"r²SCAN": 0.572, "PBEsol": 0.523, "RPBE": 0.454}, "resistance": {"r²SCAN": {"specific_resistance_fOhm_m2": 0.952, "conductance_per_fOhm_m2": 0.3586, "perfect_crystal's_ballistic_conductance_per_fOhm_m2": 0.544, "percent_of_channels_reflected": 34.1, "program's_estimate_of_the_k_sum's_error_in_the_conductance_percent": 1.0}, "PBEsol": {"specific_resistance_fOhm_m2": 0.954, "conductance_per_fOhm_m2": 0.3592, "perfect_crystal's_ballistic_conductance_per_fOhm_m2": 0.547, "percent_of_channels_reflected": 34.3, "program's_estimate_of_the_k_sum's_error_in_the_conductance_percent": 1.1}, "LAK": {"specific_resistance_fOhm_m2": 0.942, "conductance_per_fOhm_m2": 0.3596, "perfect_crystal's_ballistic_conductance_per_fOhm_m2": 0.544, "percent_of_channels_reflected": 33.9, "program's_estimate_of_the_k_sum's_error_in_the_conductance_percent": 1.0}}, "its_range_across_methods_as_percent_of_their_mean": 1.3, "resistivity_that_one_such_fault_across_a_line_every_10_nm_would_add_uOhm_cm": {"r²SCAN": 9.52, "PBEsol": 9.54, "LAK": 9.42}, "copper_by_the_same_methods": {"of": "the mean of six asymmetric high-angle grain boundaries", "specific_resistance_fOhm_m2": {"r²SCAN": 0.185, "PBEsol": 0.184, "LAK": 0.19}, "this_one's_over_that": {"r²SCAN": 5.1, "PBEsol": 5.2, "LAK": 5.0}}, "the_fault": {"about": "In r²SCAN, against the perfect crystal with as many atoms. An atom is disturbed if its dozen or so nearest neighbours lie, as a root mean square, over 0.29 Å from their places on either side, where one of the wrong element counts as missing.", "repeat's_area_A2": 28.9, "excess_volume_A3_per_A2": 0.21, "disturbed_atoms_per_nm2": 27.7, "thickness_of_their_layer_A": 2.7, "change_in_pairs_within_3.49_A_per_nm2": {"Al–Al": 3.5, "Al–Sc": -6.9, "Sc–Sc": 3.5}, "shortest_distances_A": {"Al–Al": {"here": 2.81, "in_the_bulk": 2.89}, "Al–Sc": {"here": 2.83, "in_the_bulk": 2.89}, "Sc–Sc": {"here": 3.15, "in_the_bulk": 4.09}}, "roomiest_hole's_distance_to_its_atoms_A": {"here": 2.05, "in_the_bulk": 2.04}}, "structure": {"repeat_in_the_plane_A": [[5.7793, 0.0, 0.0], [2.8897, 5.0051, 0.0]], "lower_crystal": {"fills_the_heights_below_A": -1.18, "vectors_A": [[-2.8896, 5.0051, 0.0], [-2.8897, -5.0051, 0.0], [0.0, -3.3367, 2.3594]], "atoms_A": [["Sc", 0.0, 3.337, -2.359], ["Al", 1.445, 2.503, 0.0], ["Al", 0.0, 5.005, 0.0], ["Al", -1.445, 2.503, 0.0]]}, "atoms_between_A": [["Al", 1.445, 2.503, 0.0], ["Al", 2.89, 0.0, 0.0], ["Al", 4.334, 2.503, 0.0], ["Sc", 0.0, 0.0, 0.0], ["Sc", 2.889, 1.669, 2.35], ["Al", 7.228, 4.174, 2.365], ["Al", 4.332, 4.172, 2.367], ["Al", 5.779, 1.666, 2.368], ["Al", 1.446, 0.835, 4.724], ["Sc", 5.782, 3.339, 4.726], ["Al", 4.332, 0.837, 4.73], ["Al", 2.89, 3.334, 4.73], ["Al", 4.344, 2.508, 7.08], ["Al", 7.213, 2.509, 7.083], ["Al", 5.78, 4.993, 7.083], ["Sc", 0.008, 0.005, 7.127], ["Sc", 2.87, 1.657, 9.371], ["Al", 7.186, 4.149, 9.487], ["Al", 4.321, 4.143, 9.574], ["Al", 5.749, 1.67, 9.575], ["Al", 5.717, 4.987, 11.867], ["Al", 7.179, 2.455, 11.867], ["Al", 8.632, 4.982, 11.954], ["Sc", 4.278, 2.469, 12.07], ["Sc", 7.141, 4.121, 14.315], ["Al", 5.715, 1.616, 14.358], ["Al", 4.259, 4.138, 14.359], ["Al", 2.805, 1.617, 14.362], ["Al", 2.817, 3.288, 16.712], ["Al", 4.258, 0.792, 16.712], ["Sc", 1.367, 0.787, 16.716], ["Al", 5.703, 3.29, 16.718], ["Al", 5.707, 4.958, 19.074], ["Al", 7.149, 2.459, 19.074], ["Al", 8.59, 4.957, 19.077], ["Sc", 4.26, 2.457, 19.092], ["Al", 5.704, 1.623, 21.442], ["Al", 4.259, 4.125, 21.442], ["Al", 2.814, 1.623, 21.442], ["Sc", 7.149, 4.125, 21.442]], "upper_crystal": {"fills_the_heights_above_A": 22.621, "vectors_A": [[-2.8896, 5.0051, 0.0], [-2.8897, -5.0051, 0.0], [0.0, -3.3367, 2.3594]], "atoms_A": [["Sc", -1.52, 2.457, 19.082], ["Al", -0.075, 1.623, 21.442], ["Al", -1.52, 4.125, 21.442], ["Al", -2.965, 1.623, 21.442]]}}, "run_times": ["r²SCAN relaxation of the bulk, in our DFT code (4 atoms): 6 s on 16 vCPUs (AMD EPYC).", "r²SCAN relaxation of the faulted cell, in our DFT code (72 atoms): 13 s on one H200.", "r²SCAN single points of the grains' perfect crystals, in our DFT code, 2 runs (4 atoms): 12 to 13 s each on one H200.", "r²SCAN single point of the bicrystal, in our DFT code (72 atoms): 39 s on one H100.", "PBEsol relaxation of the bulk, in our DFT code (4 atoms): 6 s on 16 vCPUs (AMD EPYC).", "PBEsol single point of the bicrystal, in our DFT code (72 atoms): 23 s on one H200.", "PBEsol single points of the grains' perfect crystals, in our DFT code (4 atoms): 12 s on one H200.", "RPBE relaxation of the bulk, in our DFT code (4 atoms): 6 s on 16 vCPUs (AMD EPYC).", "RPBE single point of the bicrystal, in our DFT code (72 atoms): 23 s on one H200.", "RPBE single points of the grains' perfect crystals, in our DFT code (4 atoms): 18 s on one H200.", "r²SCAN transmission in our DFT code (88 atoms): 99 s on one H200.", "PBEsol transmission in our DFT code (88 atoms): 109 s on one H200.", "LAK transmission in our DFT code (88 atoms): 179 s on one H200."]}